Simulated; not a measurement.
{"formula": "SrGeOsO6", "space_group": "C2", "property": "band gap", "method": {"name": "HSE06, without phonons or spin–orbit coupling", "program": "dft", "known_error": "In our one test on a magnet of a 4d or 5d metal HSE06's gap was about 2 eV wider than the measured one, and in 44 magnetic insulators of 3d metals it missed by 0.7 eV on average."}, "notes": ["Whether the gap is direct is judged in the zone of the magnetic cell, which is twice as large as the crystal's primitive cell and folds its bands.", "Spin–orbit coupling, which is left out, may change this gap.", "An atomic sphere holds only a third to three quarters of a 4d or 5d ion's spin.", "The remaining notes are on the crystal's structure and ground state.", "The magnetic orders were compared without spin–orbit coupling, which is strong on Os, and can change which is lowest.", "r²SCAN can choose the wrong magnetic order, or give one to a crystal that really has none."], "caution": "The crystal's structure or ground state is in some doubt; see the notes after the results.", "values": {"band_gap_eV": 1.83, "gap_type": "indirect, but nearly direct", "least_direct_gap_eV": 1.85, "band_gap_with_spin_orbit_eV": null, "sizes_of_the_largest_moments_within_atomic_spheres_μB": {"Os": 0.85, "O": 0.11}}, "structure": {"cell": {"a": 11.777, "b": 8.906, "c": 5.056, "beta": 114.47}, "sites": [["Sr", "2a", 0, 0, 0], ["Sr", "2b", 0, 0.4993, 0.5], ["Ge", "4c", 0.2415, 0.3366, 0.2269], ["Os", "4c", 0.2499, 0.6661, 0.2647], ["O", "4c", 0.1494, 0.1928, 0.9563], ["O", "4c", 0.1504, 0.3144, 0.4518], ["O", "4c", 0.1496, 0.5019, 0.0264], ["O", "4c", 0.1496, 0.7015, 0.4598], ["O", "4c", 0.1519, 0.0027, 0.5451], ["O", "4c", 0.1543, 0.8115, 0.9667]], "relaxed_in": "r²SCAN", "starting_structure": "a calculated one, made by putting other elements into a structure from the Materials Project or the Crystallography Open Database and relaxing it with the learned potential PET-OMat"}, "ground_state": {"method": "r²SCAN", "program": "dft", "energy_above_hull_meV_per_atom": 14, "band_gap_eV": 0.61, "band_gap_with_spin_orbit_eV": 0.52, "magnetic_order": "antiferromagnetic"}, "notes_on_the_results": {"notes": ["HSE06 with spin–orbit coupling isn't set up here for magnets. The change that the coupling makes in r²SCAN would leave a gap of 1.74 eV, but what it does to this partly filled shell there needn't hold in HSE06.", "The remaining notes are on the crystal's structure and ground state.", "The crystal's relaxation began in space group P312 with 9 atoms in the primitive cell, and didn't keep that symmetry.", "Against the structure on which the magnetic orders were first compared, the lowest one's relaxation strains the crystal by up to 1.3% and shifts atoms by up to 0.12 Å."]}, "run_times": {"this_property": ["HSE06 single point with band energies (36 atoms, 16 k-points, bands at 5 k-points, spin-polarised): 2.0 min on 16 vCPUs (AMD EPYC)."]}}